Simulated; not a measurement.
{"material": "amorphous Ge₄₄Se₅₆", "family": "selector and phase-change alloys", "design": {"base": "Ge", "second": "Se", "second_percent": 56, "third": null, "third_percent": 0, "fourth": null, "fourth_percent": 0}, "nominal_atomic_percent": {"Ge": 44.0, "Se": 56.0}, "method": "One cell of this glass, which learned potentials quenched from the melt and DFT then relaxed. One cell's values scatter about the glass's. The melts were cooled under a load, which was chosen to bring six trial glasses near their measured densities. So fast a quench leaves more disorder than a real glass has, and the composition may really crystallise or unmix. VASP then calculated the cells in r²SCAN+rVV10 at one k-point, without spin. A cell counts as relaxed if no force is over 0.15 eV/Å. A learned potential proposes how the ions follow a strain or a field, and directions in which it slides are pinned. That can leave one cell's modulus a fifth too high. The moduli are Voigt's averages, an upper bound. Neighbours are counted within 0.4 Å of the sum of their covalent radii but not across four-membered rings, and their means are over the atoms. The mean bond length averages each kind of bond's median. The formation energy is from the elements' crystals and molecules, whose runs had their own cutoff and k-meshes, with no correction. The electrons' responses are plain r²SCAN's. The spectrum is of independent electrons on a finer mesh, with the empty bands raised by HSE06's shift. Tauc's line is fitted where α is 100,000 to 400,000 per cm. The index is at 1550 nm, from that spectrum alone. The index leaves out the defects' absorption, below the Tauc gap or under 0.25 eV in r²SCAN. A nearly gapless cell's index can be a fifth from the others'.", "check_against_measurements": {"summary": "Against measurements on chalcogenide films and glasses, this method's mean error, and its root-mean-square error in a change, were: density 3% low and 4% (32 cases, and 1 with no value); Young's modulus 14% low and 20% (32 cases); index 7% high and 11% (18 cases); dielectric constant κ 4% high and 24% (8 cases, and 2 with no value); Tauc gap 22% low and 29% (27 cases). Over amorphous materials of all sorts, they were 1% high and 2% for 50 bond lengths, and 1% high and 13% for 53 coordination numbers. Between like materials the Tauc gap did no better than predicting no change. There were too few cases to judge dielectric constant κ. No formation energy or thermal conductivity was compared.", "properties": {"density": {"bar": "met", "least_change_taken_as_resolved": "10%"}, "Young's modulus": {"bar": "missed, with an error in a change of 20%, against a bar of 13% and 44% for predicting no change", "least_change_taken_as_resolved": "22%"}, "refractive index": {"bar": "missed, with an error in a change of 11%, against a bar of 3.5% and 22% for predicting no change", "least_change_taken_as_resolved": "13%"}, "mean bond length": {"bar": "missed, with an error in a change of 2.7% among films, against a bar of 2% and 22% for predicting no change", "least_change_taken_as_resolved": "4%"}, "mean coordination number": {"bar": "missed, with an error in a change of 13% (15% among films), against a bar of 10% and 69% for predicting no change", "least_change_taken_as_resolved": "17%"}}, "failed": {"Tauc gap, between like materials": "an error in a change of 29%, against a bar of 9% and 24% for predicting no change"}}, "atoms_in_the_cell": {"Ge": 44, "Se": 56}, "density_g_per_cm3": 4.629, "youngs_modulus_gpa": 22.891, "mean_coordination": 2.86, "mean_bond_length_angstrom": 2.45, "formation_energy_ev_per_atom": -0.162, "static_dielectric_constant": 14.605, "refractive_index": 3.024, "tauc_gap_ev": 1.147, "bulk_modulus_gpa": 17.342, "shear_modulus_gpa": 8.942, "electronic_dielectric_constant": 8.493, "hse06_gap_between_levels_at_gamma_ev": 1.309, "failures": [], "structure_from_the_learned_potential": {"cubic_cell_side_angstrom": 14.006, "positions_angstrom": {"Ge": [[12.934, 13.893, 10.966], [11.209, 1.287, 4.47], [0.084, 4.802, 2.922], [0.743, 11.746, 13.996], [6.397, 9.08, 12.055], [5.443, 1.972, 11.577], [8.0, 7.677, 0.79], [9.507, 13.897, 10.277], [8.805, 2.368, 5.031], [6.404, 3.175, 2.266], [0.783, 9.843, 9.571], [3.993, 5.457, 3.754], [8.36, 13.908, 1.835], [10.634, 11.692, 3.001], [5.32, 3.945, 8.559], [7.278, 1.07, 7.922], [5.945, 0.243, 9.83], [11.42, 9.546, 1.421], [11.974, 1.874, 12.198], [6.246, 7.438, 7.306], [3.682, 9.641, 13.859], [6.268, 9.399, 8.843], [6.27, 0.177, 0.436], [0.191, 13.159, 3.842], [1.905, 3.832, 11.451], [11.247, 6.012, 2.566], [0.491, 6.09, 9.187], [6.465, 9.567, 2.087], [12.043, 4.433, 5.727], [13.519, 8.078, 0.742], [7.891, 6.555, 10.01], [2.598, 6.25, 0.197], [2.364, 0.604, 10.37], [13.043, 2.996, 8.9], [4.745, 12.749, 12.872], [12.128, 7.008, 9.418], [13.53, 8.85, 6.277], [3.003, 2.884, 1.427], [2.691, 11.736, 4.871], [4.634, 1.926, 5.293], [5.306, 10.406, 5.831], [10.598, 6.641, 13.045], [11.322, 10.296, 8.683], [11.891, 1.11, 2.005]], "Se": [[6.079, 8.296, 5.098], [0.907, 12.659, 11.434], [3.081, 10.32, 6.712], [6.533, 6.931, 12.951], [10.658, 13.267, 0.96], [8.194, 9.136, 10.286], [6.76, 11.283, 7.495], [4.604, 9.497, 10.558], [1.001, 4.029, 8.083], [0.933, 10.936, 3.435], [13.162, 0.629, 8.677], [4.247, 8.581, 1.944], [1.286, 7.887, 7.854], [11.415, 7.961, 7.323], [9.815, 8.855, 13.413], [4.434, 5.951, 7.64], [1.17, 6.993, 2.23], [9.46, 0.068, 7.926], [5.97, 3.994, 4.666], [13.609, 6.042, 5.099], [8.398, 6.609, 7.557], [10.238, 5.894, 10.739], [12.498, 9.077, 10.623], [2.219, 3.628, 3.763], [12.001, 13.01, 4.863], [1.294, 4.136, 13.92], [5.188, 1.005, 2.442], [11.14, 12.339, 11.049], [7.51, 12.862, 11.04], [11.159, 4.11, 7.934], [6.758, 10.673, 13.785], [13.121, 3.719, 11.183], [3.496, 1.071, 12.647], [0.22, 0.509, 1.908], [11.802, 2.836, 0.378], [3.987, 2.222, 7.769], [13.176, 2.382, 5.267], [3.169, 12.021, 0.689], [1.781, 13.85, 5.449], [9.301, 5.479, 0.738], [8.366, 12.412, 3.659], [4.905, 11.826, 3.982], [4.942, 4.203, 10.938], [7.033, 2.187, 13.318], [1.858, 6.302, 11.062], [8.803, 2.181, 2.521], [1.095, 9.315, 13.311], [4.527, 4.962, 1.288], [4.016, 12.96, 9.51], [9.879, 2.091, 11.12], [6.719, 0.516, 5.715], [12.891, 6.297, 13.203], [10.412, 8.226, 3.176], [13.548, 11.078, 7.759], [7.624, 3.425, 8.222], [10.053, 4.843, 4.495]]}}, "structure_relaxed_by_dft": {"cubic_cell_side_angstrom": 13.981, "positions_angstrom": {"Ge": [[12.842, 13.835, 11.005], [11.166, 1.066, 4.545], [13.954, 4.745, 2.869], [0.574, 11.835, 13.972], [6.359, 9.114, 12.136], [5.363, 1.992, 11.497], [7.786, 7.669, 0.993], [9.472, 13.775, 10.379], [8.795, 2.25, 5.053], [6.4, 3.193, 2.247], [1.108, 9.703, 9.321], [3.913, 5.449, 3.816], [8.397, 13.76, 1.639], [11.16, 11.825, 2.45], [5.367, 3.962, 8.498], [7.286, 1.028, 7.937], [5.898, 0.218, 9.8], [11.19, 9.406, 1.49], [11.943, 1.86, 12.247], [6.496, 7.402, 7.362], [3.422, 9.593, 13.882], [6.399, 9.367, 8.909], [6.17, 0.173, 0.417], [0.23, 13.116, 4.005], [1.852, 3.985, 11.25], [11.189, 6.121, 2.785], [0.231, 6.194, 9.008], [6.213, 9.597, 2.215], [11.95, 4.371, 5.74], [13.272, 8.045, 0.759], [7.61, 6.493, 10.271], [2.614, 6.432, 0.206], [2.291, 0.562, 10.222], [13.004, 2.988, 8.902], [4.623, 12.703, 12.837], [11.773, 7.052, 9.256], [13.826, 8.873, 5.999], [3.009, 2.961, 1.273], [2.904, 11.74, 4.811], [4.706, 1.898, 5.261], [5.575, 10.363, 5.811], [10.262, 6.462, 13.19], [11.723, 10.362, 8.325], [11.806, 1.076, 2.002]], "Se": [[6.48, 8.267, 5.128], [0.861, 12.621, 11.424], [3.322, 10.266, 6.608], [6.382, 6.952, 13.055], [10.618, 13.457, 0.495], [8.23, 9.088, 10.491], [6.967, 11.24, 7.542], [4.635, 9.517, 10.554], [0.973, 4.016, 8.086], [1.098, 10.957, 3.433], [13.028, 0.613, 8.723], [3.956, 8.691, 2.102], [1.44, 7.752, 7.629], [11.634, 8.142, 6.981], [9.64, 8.777, 13.547], [4.582, 5.986, 7.552], [0.978, 7.04, 2.21], [9.441, 0.01, 8.018], [5.977, 4.013, 4.657], [13.469, 6.019, 5.008], [8.601, 6.584, 7.87], [9.609, 5.385, 11.232], [12.776, 9.158, 10.321], [2.143, 3.611, 3.637], [12.16, 12.917, 5.207], [1.387, 4.296, 13.776], [5.149, 1.009, 2.434], [11.122, 12.199, 11.037], [7.418, 12.816, 11.094], [11.109, 4.088, 7.948], [6.586, 10.711, 13.905], [13.012, 3.724, 11.172], [3.376, 1.079, 12.481], [0.167, 0.446, 2.025], [12.064, 2.887, 0.43], [4.022, 2.238, 7.712], [13.084, 2.354, 5.234], [3.017, 12.084, 0.682], [2.021, 13.859, 5.394], [9.111, 5.509, 1.119], [8.784, 12.005, 3.2], [5.165, 11.848, 3.968], [4.919, 4.24, 10.866], [6.879, 2.235, 13.295], [1.62, 6.418, 10.963], [8.764, 2.042, 2.54], [0.859, 9.351, 13.343], [4.492, 5.124, 1.338], [3.981, 12.92, 9.36], [9.779, 1.967, 11.281], [6.837, 0.452, 5.685], [12.62, 6.359, 13.148], [10.344, 8.347, 3.425], [0.045, 11.094, 7.471], [7.67, 3.389, 8.232], [9.954, 4.82, 4.553]]}}, "run_times": ["melt and quench on a learned NEP in LAMMPS, and an anneal on PET-MAD-S 1.6, 6 runs (100 atoms): 723 to 1,231 s each on 4 vCPUs (AMD EPYC, Intel Xeon).", "r²SCAN+rVV10 relaxation in VASP, 6 runs (100 atoms): 414 to 1,139 s each on 16 vCPUs (AMD EPYC, Intel Xeon).", "r²SCAN response to a field in VASP, 4 runs (100 atoms): 1,394 to 2,604 s each on 16 vCPUs (AMD EPYC, Intel Xeon).", "r²SCAN+rVV10 force constants in VASP, 4 runs (100 atoms): 352 to 466 s each on 16 vCPUs (Intel Xeon).", "r²SCAN+rVV10 elastic constants in VASP, 6 runs (100 atoms): 584 to 890 s each on 16 vCPUs (AMD EPYC, Intel Xeon).", "HSE06 levels in VASP, 4 runs (100 atoms): 144 to 190 s each on 16 vCPUs (AMD EPYC, Intel Xeon).", "r²SCAN optical spectrum in VASP, 4 runs (100 atoms): 378 to 600 s each on 16 vCPUs (AMD EPYC, Intel Xeon)."]}